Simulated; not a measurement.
{"formula": "Hf4NiSi", "space_group": "P4/mcc", "property": "plasma frequency and Fermi velocity", "method": {"name": "r²SCAN", "program": "The DFT code and BoltzTraP2 26.3.1", "known_error": "In our tests on 28 metals, its plasma frequencies missed the measured ones by 13% in the median and were mostly too high, most of all in the magnets Fe and FeSn, at 1.7 and 2.6 times the measured."}, "notes": ["BoltzTraP2 interpolated the bands from 612 irreducible k-points. The sums over the Fermi surface are at 300 K, without spin–orbit coupling. The plasma frequency is Drude's, unscreened. All electrons are taken to have one mean free path λ, which isn't calculated. Correlations that make electrons heavier are left out.", "These are the figures of the magnetic order that is given, and can change much with that order."], "caution": "The crystal's structure or ground state is in some doubt; see the notes after the results.", "values": {"plasma_frequency_eV": 2.72, "rms_fermi_velocity_1e5_m_per_s": 2.73, "resistivity_times_mean_free_path_1e-16_ohm_m2": 20.4, "lowest_plasma_frequency_eV": 2.21, "highest_plasma_frequency_eV": 3.52, "resistivity_times_mean_free_path_along_best_axis_1e-16_ohm_m2": 13.2, "resistivity_times_mean_free_path_along_worst_axis_1e-16_ohm_m2": 28.1, "spin_polarisation_of_current_percent": 5}, "structure": {"cell": {"a": 6.48, "c": 5.207}, "sites": [["Hf", "8m", 0.1555, 0.3352, 0], ["Ni", "2a", 0, 0, 0.25], ["Si", "2c", 0.5, 0.5, 0.25]], "relaxed_in": "r²SCAN", "starting_structure": "a calculated one from the Alexandria database"}, "ground_state": {"method": "r²SCAN", "program": "dft", "energy_above_hull_meV_per_atom": 40, "magnetic_order": "ferromagnetic", "kind_of_order_is_decided_in_this_method": false}, "notes_on_the_results": {"notes": ["The plasma frequency is 2.21 eV in the ab plane and 3.52 along c, with a root mean square of 2.72.", "The resistivity times λ is 28.1 × 10⁻¹⁶ Ω m² in the ab plane and 13.2 along c, with a harmonic mean of 20.4.", "The mean plasma frequency is 1.97 eV for the majority spin and 1.87 eV for the minority spin, which add in squares. In these sums the two spins have 0.31 and 0.38 states per eV and atom, with root-mean-square velocities of 2.95 and 2.53 × 10⁵ m/s. With one relaxation time, the current's spin polarisation is 5%, in favour of the majority spin.", "The remaining notes are on the crystal's structure and ground state.", "The magnetic order is undecided, since a rougher run with opposed spins, which are slight within the atomic spheres, ended near or below parallel spins and wasn't followed up. DFT often gives a metal weak moments that the real one lacks, so this one's may not be real."]}, "run_times": {"this_property": ["r²SCAN single point with band energies, 7 runs (12 atoms, 384 k-points, spin-polarised): from 28 s (bands at 100 k-points) to 93 s (bands at 320 k-points) on 16 vCPUs, summing to 7.5 min.", "BoltzTraP2, band interpolation and Boltzmann transport, 4 runs (12 atoms, 16 bands): from 6 s (42 irreducible k-points) to 9 s (612 irreducible k-points) on 4 vCPUs (AMD EPYC), summing to 29 s.", "Together these used 2.0 vCPU-hours."]}}